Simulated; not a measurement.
{"formula": "MnGa2S4", "space_group": "I-42m", "property": "magnetocrystalline anisotropy and orbital moments", "method": {"name": "r²SCAN with spin–orbit coupling, in the projected form, by second variation", "program": "dft", "known_error": "On insulators with first-row d³ or high-spin d⁵ ions in our tests, it missed the measured anisotropy by up to 0.35 meV per magnetic atom. On eight of those in the DFT code, second variation missed by up to 0.13 meV, which was half of that crystal's measured value, and gave the wrong sign for one with a tiny anisotropy. r²SCAN has no unique form for spins that can tilt. On 60 random magnets with small cells, in the DFT code but with older PAW data and coarser k-meshes, the spin–orbit part in its multicollinear form, which we trust less, differed from the projected form's by a median of 21%, and had the other sign for 6. In the projected form, second variation came within 10% of self-consistent runs for 56 of the 58 of those that had both."}, "notes": ["These values belong to the calculated collinear order, which may well not be the real one, and another order would have others.", "The anisotropy is for 0 K, and includes the dipolar energy. We haven't tested the orbital moments against measurements.", "The remaining notes are on the crystal's structure and ground state.", "r²SCAN can choose the wrong magnetic order, or give one to a crystal that really has none."], "caution": "The crystal's structure or ground state is in some doubt; see the notes after the results.", "values": {"anisotropy_constant_MJ_per_m3": 0.0067, "anisotropy_energy_meV_per_magnetic_atom": 0.0063, "easy_axis": "[110]", "hard_axis": "c", "direction_is_clear_of_the_known_error": false, "orbital_moments_μB": {"spins along [110]": {"Mn": 0.006}, "spins along [1 −1 0]": {"Mn": 0.006}}}, "structure": {"cell": {"a": 5.189, "c": 11.246}, "sites": [["Mn", "2a", 0, 0, 0], ["Ga", "4d", 0, 0.5, 0.25], ["S", "8i", 0.2371, 0.2371, 0.3722]], "relaxed_in": "r²SCAN", "starting_structure": "a calculated one from the Alexandria database"}, "ground_state": {"method": "r²SCAN", "program": "dft", "energy_above_hull_meV_per_atom": 11, "magnetic_order": "antiferromagnetic"}, "notes_on_the_results": {"notes": ["In the calculated order, spins are opposed in all of the Mn–Mn pairs at 5.19 Å and in half at 6.71 Å. The real crystal's pattern can be another.", "Spin–orbit coupling is added to the collinear state by second variation. In r²SCAN the spin moments within atomic spheres are Mn ±4.18 μB. Without spin–orbit coupling, and on a rough k-mesh, the gap is about 1.8 eV.", "The easiest direction comes out as [110]. Spins along [1 −1 0] cost 0.0063 meV per magnetic atom more, and along c, the hardest, 0.0301. The barrier between the first two is K = 0.0067 MJ/m³. K is less than semilocal functionals usually miss by in an insulator, so which direction is easier isn't settled. The order has less symmetry than the crystal, and this is for the domain whose spins are reversed by the shortest step along [1 −1 1] and kept by that along [111].", "In meV per magnetic atom, the energy along [1 −1 0] less that along [110] is made of −0.0003 from spin–orbit coupling in second variation and +0.0066 from the dipolar fields between the atoms (without a sample's shape). Half the change in each element's spin–orbit energy is Mn −0.0004, Ga +0.0004, S −0.0003. That splits what two elements cause together equally between them, and would add up to the first part if second order were exact.", "Orbital moments are means over a site's atoms, projected on orthogonalised (Löwdin) atomic orbitals, in second variation, and positive where parallel to the atom's spin.", "The dipolar part is summed over the spin density of the run without spin–orbit coupling. It leaves out each atom's field on itself, taking an atom to be all the points that lie nearest to it.", "In its projected form, r²SCAN sees the spin density only along the direction that is being tested, so a tilt of the spins away from that direction has no exchange field.", "The finest k-mesh has 288 points, with a smearing of 0.05 eV. The directions are compared by their free energies at that smearing. The PAW data and the cutoff, of 528 eV, are the defaults of the DFT code.", "The remaining notes are on the crystal's structure and ground state.", "The crystal lies 11 meV per atom above another structure of this formula, one from the Materials Project in space group I-4.", "Without a U, the gap in r²SCAN of a compound with moments on an open d shell can be several times too narrow."]}, "run_times": {"this_property": ["r²SCAN single point (14 atoms, 36 k-points, spin-polarised): 24 s on 4 vCPUs (Intel Xeon).", "NumPy and SciPy, dipolar sum over the spin density: 14 s on 4 vCPUs (Intel Xeon).", "r²SCAN single point with force-theorem magnetic anisotropy, continued from the converged state, 2 runs (14 atoms, 36 k-points, spin-polarised): 88 s and 4.8 min (288-point k-mesh for the non-self-consistent bands) on 4 vCPUs (Intel Xeon).", "Together these used 28 vCPU-minutes."]}}